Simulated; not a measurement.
{"formula": "Sr2Pt4GeSi3", "space_group": "P-4m2", "property": "optical response and colour of a metal", "method": {"name": "r²SCAN", "program": "dft", "known_error": "In our tests on 21 metals, its reflectance near 633 nm missed the measured one by 4 percentage points in the median, but by 19 to 28 in copper, TiN and AuAl₂, and in an earlier test by 38 in VN."}, "notes": ["The spectrum is that of independent particles, without local fields or spin–orbit coupling. The free electrons' damping isn't calculated, but taken as 0.1 eV. The transitions between bands are smeared by 0.1 eV, and their lifetimes, which would smooth peaks and dips, are left out.", "A reflectance is a flat surface's at normal incidence, and the colour is that of its mirror reflection in daylight. They and ε are means over polarisations. The film is free-standing and has that mean ε, and the sunlight is AM1.5G. The sphere is far smaller than the wavelength, and a value for a range is a mean over photon energy.", "The lowest plasmon is taken as the first energy at which ε₁ rises through zero with an ε₂ under 2, or under 5 if that zero is sharp. The strongest peak of energy loss can lie far higher. Over 8 eV ε₁ often grazes zero, so the plasmon can be many eV wide, and another zero could have counted. Its energy hasn't been tested against measurement."], "values": {"unscreened_plasma_energy_of_free_electrons_eV": 4.91, "least_unscreened_plasma_energy_over_polarisations_eV": 2.79, "polarisation_of_plasmon_and_onset": "across c", "lowest_plasmon_eV": 16.06, "interband_onset_eV": null, "reflectance_percent": {"450 nm": 49, "550 nm": 61, "633 nm": 69, "650 nm": 69}, "permittivity_at_633_nm": {"ε1": -12, "ε2": 13}, "interband_ε2": {"0.5 eV": 41, "0.75 eV": 49, "1 eV": 50, "1.25 eV": 24, "1.5 eV": 24, "2 eV": 12, "3 eV": 6.6, "5 eV": 5.8}, "plasmonic_quality_−ε1/ε2_at_633_nm": 0.93, "colour_CIELAB": {"L*": 83, "a*": 2, "b*": 13, "C*": 13}, "sunlight_absorbed_by_an_opaque_piece_percent": 34, "daylight_through_a_10_nm_film_percent": 39, "width_of_hyperbolic_range_eV": 0.0, "absorption_of_a_small_sphere_in_water_um2_per_um3": {"400 to 700 nm": 30, "700 to 1350 nm": 4.5}, "mean_interband_ε2_from_800_to_2500_nm": 38}, "structure": {"cell": {"a": 4.34, "c": 9.898}, "sites": [["Sr", "2g", 0, 0.5, 0.2536], ["Pt", "1a", 0, 0, 0], ["Pt", "1b", 0.5, 0.5, 0], ["Pt", "2g", 0, 0.5, 0.6271], ["Ge", "1c", 0.5, 0.5, 0.5], ["Si", "1d", 0, 0, 0.5], ["Si", "2g", 0, 0.5, 0.8769]], "relaxed_in": "r²SCAN", "starting_structure": "a calculated one from the Alexandria database"}, "ground_state": {"method": "r²SCAN", "program": "dft", "energy_above_hull_meV_per_atom": 27, "magnetic_order": "none"}, "notes_on_the_results": {"notes": ["The free electrons' plasma energy is 4.91 eV (5.7 across c and 2.8 along c). The plasmon is given for light polarised across c, where the crystal conducts best. That polarisation's ε₁ first rises through zero at 3.67 eV, but with an ε₂ of 5.9 that is too damped to count as a plasmon. The lowest zero that is sharp, or has little loss, is the plasmon at 16.06 eV.", "Up to 8 eV, the mean ε₂ of the transitions between bands has local peaks of 50 at 0.9 eV and 7.8 at 6.4 eV. For light polarised across c, the ε₂ of the transitions between bands is already over 1 at 0.3 eV, the lowest energy that is looked at, so no onset is given. A clear window, in which it stays under 1 just above the plasmon, is looked for only where the plasmon lies under 5 eV.", "At 633 nm, depending on the polarisation, it reflects 68% across c and 73% along c, a contrast of 6 points by the unrounded values.", "Between 0.5 and 5 eV, a small sphere of it in water absorbs with its most prominent peak at 3.16 eV, where its cross-section for each volume is 52 μm² per μm³ and ε is −0.83 + 3.5i for the polarisation that absorbs most. The sphere's plasmon needs ε₁ near −3.5 and a small ε₂.", "From 0.32 eV to 0.97 eV, ε₁ is negative for one polarisation and positive for another, and that is the widest of several such stretches. But to count as hyperbolic it has to be larger in size than ε₂ in both, and no such range is 0.05 eV wide. Within that stretch it comes nearest at 0.52 eV, where ε is −95 + 56i across c and 32 + 59i along c."]}, "run_times": {"this_property": ["r²SCAN single point with independent-particle optics (10 atoms, 294 k-points, 147-point k-mesh for the optics, 148 bands, k·p interpolation between the k-points): 1.9 min on 4 vCPUs (AMD EPYC)."]}}